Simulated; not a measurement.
{"formula": "Mg2SnCl6", "space_group": "P-31m", "property": "orbital make-up of the electronic states", "method": {"name": "r²SCAN+rVV10, with Löwdin's projections of the states", "program": "our DFT code", "known_error": "In our tests on 61 crystals, our DFT code and VASP agreed within 0.05 eV on a centre and 1 point on a share nine times in ten, but another choice of orbitals often changes a share by 10 to 60% of itself, and typically moves a centre by 0.1 eV, or by 0.3 for an early metal's d and 0.7 for a metal's p."}, "notes": ["Our DFT code projects the states on free atoms' orbitals, made orthogonal by Löwdin's method, and our own script averages over energy, so counts and shares are approximate.", "A shell's centre is the mean energy of the middle 80% of its filled states, over all its element's atoms, and its marks are the means around their 10% and 90% points. Its count includes its share of the bonds, so a formally empty shell has one too.", "Energies are from the valence-band top, and states are counted down to −17 eV. A shell may have gaps between its marks, so its centre is a mean and needn't be a level. Weight in a distant band can pull a mark far out, and the centre too.", "The shares of the highest filled and the lowest empty state are means over any states that are degenerate with them. Those within 0.3 eV can differ, since a flatter band nearby can outweigh that state.", "The rest of the states lies in shells that aren't named, such as most elements' outer s, or in no orbital, as between the atoms. Most metals' empty p shells aren't projected on, so their neighbours' counts and shares take in part of that weight.", "These states are calculated without spin–orbit coupling, which would split Sn 5p.", "The remaining notes are on the crystal's structure and ground state.", "The gap of a halide in r²SCAN+rVV10 is typically 25 to 35% too narrow, by our tests.", "With spin–orbit coupling a gap in r²SCAN+rVV10 is usually too narrow, so it needn't be nearer the real one than the gap without."], "structure": {"cell": {"a": 6.443, "c": 6.072}, "sites": [["Mg", "2c", "1/3", "2/3", 0], ["Sn", "1b", 0, 0, 0.5], ["Cl", "6k", 0.3625, 0, 0.2319]], "relaxed_in": "r²SCAN+rVV10", "starting_structure": "a calculated one from the Alexandria database"}, "values": {"filled_shells": {"Sn 5s": {"electrons_per_atom": 2.0, "centre_eV": -4.44, "lower_mark_eV": -7.2, "upper_mark_eV": -0.3}, "Sn 5p": {"electrons_per_atom": 1.2, "centre_eV": null, "lower_mark_eV": null, "upper_mark_eV": -2.5}, "Cl 3p": {"electrons_per_atom": 5.7, "centre_eV": -2.61, "lower_mark_eV": -4.2, "upper_mark_eV": -1.4}}, "shares_within_0.3_eV_of_the_valence_band_top_percent": {"Cl 3p": 65, "Sn 5s": 32, "the rest": 3}, "shares_within_0.3_eV_of_the_conduction_band_bottom_percent": {"Sn 5p": 71, "Cl 3p": 11, "the rest": 18}, "shares_of_the_highest_filled_state_percent": {"Cl 3p": 65, "Sn 5s": 33, "the rest": 2}, "shares_of_the_lowest_empty_state_percent": {"Sn 5p": 68, "Cl 3p": 9, "the rest": 23}}, "ground_state": {"method": "r²SCAN+rVV10", "program": "our DFT code", "energy_above_hull_meV_per_atom": 28, "magnetic_order": "none"}, "notes_on_the_results": {"notes": ["Part of Sn 5p lies far down, among the s bands, which pull its lower mark down to −14.9 eV, and can pull its centre too, which comes out at −5.30 eV, so neither is given as a value."]}, "run_times": {"this_property": ["Our DFT code, r²SCAN+rVV10 single point with density of states (9 atoms, 100 k-points, 900-point k-mesh for the density of states): 14 s on 16 vCPUs (Intel Xeon)."]}}